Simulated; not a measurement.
{"formula": "La2FeN3", "space_group": "C2/c", "property": "band gap and magnetic moments under pressure", "method": {"name": "r²SCAN, from cells of slightly less and more volume with the shape and atoms relaxed, at 0 K", "program": "dft", "known_error": "In our tests of r²SCAN on nine mostly stiff crystals without moments, the gap's dE/d ln V was on average 1.0 eV from the measured one and its dE/dP 7 meV per GPa, though a soft crystal's error per GPa can be many times that, and those tests say nothing of a magnet's slopes."}, "notes": ["The remaining notes are on the crystal's structure and ground state.", "r²SCAN can choose the wrong magnetic order, or give one to a crystal that really has none."], "caution": "The crystal's structure or ground state is in some doubt; see the notes after the results.", "structure": {"cell": {"a": 5.531, "b": 10.993, "c": 12.009, "beta": 93.23}, "sites": [["La", "8f", 0.236, 0.2049, 0.3489], ["La", "8f", 0.241, 0.1047, 0.9283], ["Fe", "8f", 0.2236, 0.5002, 0.8309], ["N", "4e", 0, 0.3972, 0.25], ["N", "4e", 0, 1.0024, 0.25], ["N", "8f", 0.1851, 0.3241, 0.8693], ["N", "8f", 0.2272, 0.0988, 0.5355]], "relaxed_in": "r²SCAN", "starting_structure": "a calculated one from the Alexandria database"}, "values": {"gap_slope_with_pressure_meV_per_GPa": -17.8, "gap_slope_with_log_volume_eV": 2.15, "least_direct_gap_slope_with_log_volume_eV": 3.09, "log_moment_slope_with_log_volume": 0.7, "hydrostatic_bulk_modulus_GPa": 121}, "ground_state": {"method": "r²SCAN", "program": "dft", "energy_above_hull_meV_per_atom": 0, "band_gap_eV": 0.68, "magnetic_order": "antiferromagnetic"}, "notes_on_the_results": {"notes": ["With 2% less and more volume (steps of 0.02 in ln V), and the shape and atoms relaxed, in the same magnetic order, the pressure changes by +2.53 and −2.31 GPa, which is a bulk modulus of 121 GPa. Each 1% of volume changes a by 0.56%, b by 0.23% and c by 0.20%, and the angles too.", "The r²SCAN gap changes by −42 meV when squeezed and by +45 meV when stretched, so dE/d ln V is 2.15 eV and dE/dP is −17.8 meV per GPa.", "The least direct gap changes by −59 meV when squeezed and by +65 meV when stretched, so its dE/d ln V is 3.09 eV and its dE/dP is −25.6 meV per GPa.", "The integral of the spin density's size, which is 0.65 μB per atom, changes by −1.49% when squeezed and by +1.31% when stretched, so d ln m/d ln V is 0.70.", "The remaining notes are on the crystal's structure and ground state.", "Without a U, the gap in r²SCAN of a compound with moments on an open d shell can be several times too narrow."]}, "run_times": {"this_property": ["r²SCAN relaxation in a fixed cell, 7 runs (24 atoms, 147 k-points, spin-polarised): from 90 s (5 steps) to 4.3 min (4 steps) on 16 vCPUs, summing to 19 min.", "r²SCAN single point with band energies, 3 runs (24 atoms, 147 k-points, bands at 63 k-points, spin-polarised): 58 s to 3.0 min each on 16 vCPUs, summing to 5.1 min.", "Together these used 6.4 vCPU-hours."]}}